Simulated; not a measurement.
{"formula": "Cu4(PO4)3", "space_group": "C2/c", "property": "relaxed structure and formation energy", "method": {"name": "r²SCAN", "program": "dft", "known_error": "On oxides and halides in our tests, it missed measured formation enthalpies by 0.07 eV per atom and volumes by 1% on average. Its competing phases and elements may have used any of our builds. Put on one zero, their energies agreed within 0.13 meV per atom in nine of ten, but about one magnetic run in fifty ended in another state."}, "notes": ["A learned potential took the relaxation's first steps, and DFT finished it. No distortion of lower symmetry was looked for, except any that an order of spins or orbitals brings, so the crystal may be unstable against one.", "The hull is built from a list of measured and predicted phases of these elements, in the same method. Most of those were relaxed by a learned potential and then loosely by DFT, which in a few left the potential's cell as it was.", "In our tests the cohesive energies of 22 transition metals missed by 0.4 eV per atom on average, and a compound carries its elements' errors in proportion.", "The states at the Fermi level are averaged over about 0.1 eV.", "A label such as Cu1 counts that element's sites, in the structure's order.", "The formation energy is relative to fcc Cu, black P (measured enthalpies usually start from red P or else from white P, which lies higher) and O₂ molecules.", "The relaxed crystal is itself among the listed phases, one from the Materials Project.", "Without a U, r²SCAN can turn an insulating oxide or halide with moments into a metal.", "r²SCAN can give a metal moments that are too large, or that the real one lacks, and can choose the wrong order."], "values": {"formation_energy_eV_per_atom": -1.619, "energy_above_hull_meV_per_atom": 47, "cohesive_energy_eV_per_atom": 4.77, "band_gap_eV": 0.0, "states_at_fermi_level_per_eV_per_atom": 0.24, "unenhanced_sommerfeld_coefficient_mJ_per_K2_per_mol_of_atoms": 0.57, "density_g_per_cm3": 4.21, "volume_Å3_per_atom": 11.19, "magnetic_order": "ferrimagnetic", "kind_of_order_is_decided_in_this_method": true, "net_moment_μB_per_formula_unit": 3.0, "dimensions_of_bonding": 3, "is_polar": false, "nearest_neighbours_Å": {"P–O": 1.5, "Cu–O": 1.9}, "neighbours": {"Cu1": "4 O (2 at 1.90 and 2 at 1.92 Å) [CuO₄ square, angles 74 to 102°]", "Cu2": "6 O (2 at 2.00, 2 at 2.04 and 2 at 2.23 Å)", "Cu3": "6 O at 1.92 to 2.24 Å [CuO₆ octahedron, uneven bonds, angles 78 to 115°]", "P1 and P2": "4 O at 1.50 to 1.58 Å", "O1, O3 and O4": "1 P at 1.52 to 1.58 Å and 2 Cu at 1.90 to 2.23 Å", "O2": "1 P at 1.58 Å and 2 Cu at 1.92 and 1.96 Å", "O5": "1 P at 1.50 Å and 1 Cu at 1.92 Å (P–O–Cu 148°)", "O6": "1 P at 1.55 Å and 2 Cu at 1.98 and 2.24 Å"}, "shortest_distances_of_other_pairs_Å": {"Cu–Cu": 2.99}, "lowest_mixture_of_other_formulas": [{"formula": "Cu3(PO4)2", "space_group": "P-1", "share_of_atoms": 0.684, "formation_energy_eV_per_atom": -1.667, "structure_is_from": "the Materials Project"}, {"formula": "Cu2P2O7", "space_group": "C2/c", "share_of_atoms": 0.289, "formation_energy_eV_per_atom": -1.811, "structure_is_from": "the Materials Project"}, {"formula": "O2", "space_group": "C2/m", "share_of_atoms": 0.026, "formation_energy_eV_per_atom": -0.028, "structure_is_from": "the Materials Project"}], "energy_above_that_mixture_meV_per_atom": 47}, "structure": {"cell": {"a": 11.814, "b": 12.13, "c": 6.651, "beta": 116.85}, "sites": [["Cu", "4e", 0, 0.0026, 0.25], ["Cu", "4e", 0, 0.7561, 0.25], ["Cu", "8f", 0.2193, 0.3425, 0.6354], ["P", "4e", 0, 0.2177, 0.25], ["P", "8f", 0.2348, 0.3873, 0.126], ["O", "8f", 0.0425, 0.2853, 0.4643], ["O", "8f", 0.099, 0.1285, 0.2548], ["O", "8f", 0.1208, 0.1134, 0.8238], ["O", "8f", 0.1587, 0.3336, 0.8922], ["O", "8f", 0.1904, 0.498, 0.6357], ["O", "8f", 0.2246, 0.3134, 0.3077]], "relaxed_in": "r²SCAN", "before_relaxation": {"source": "a calculated one from the Materials Project", "space_group": "C2/c", "cell": {"a": 12.199, "b": 12.024, "c": 7.331, "beta": 120.93}, "sites": [["Cu", "4e", 0, 0.0058, 0.25], ["Cu", "4e", 0, 0.7564, 0.25], ["Cu", "8f", 0.2245, 0.3416, 0.6581], ["P", "4e", 0, 0.2257, 0.25], ["P", "8f", 0.2327, 0.3869, 0.1152], ["O", "8f", 0.0469, 0.2913, 0.4538], ["O", "8f", 0.0981, 0.1315, 0.2616], ["O", "8f", 0.1221, 0.1122, 0.8323], ["O", "8f", 0.1519, 0.3387, 0.8869], ["O", "8f", 0.1903, 0.4968, 0.6308], ["O", "8f", 0.2272, 0.3126, 0.2833]]}}, "notes_on_the_results": {"notes": ["Through its 4 O, Cu1 shares edges with 1 Cu and 1 P, and corners with 2 Cu (Cu–O–Cu 135°) and 2 P. Through its 6 O, Cu2 shares edges with 3 Cu, and corners with 6 P. Through its 6 O, Cu3 shares edges with 2 Cu, and corners with 1 Cu (Cu–O–Cu 135°) and 6 P. Through its 4 O, P1 shares an edge with 1 Cu, and corners with 6 Cu. Through its 4 O, P2 shares corners with 7 Cu.", "Another structure of this formula, one from the Materials Project in space group P-1, lies 12 meV per atom above the crystal."]}, "run_times": {"relaxation_and_ground_state": ["The learned potential PET-MAD, first guess at the structure, which DFT may not use (38 atoms): 16 s on 4 vCPUs (AMD EPYC).", "r²SCAN single point, 60 runs: from 10 s (38 atoms, 45 k-points, light settings) to 2.3 min (38 atoms, 45 k-points, spin-polarised, light settings) on 16 vCPUs (AMD EPYC), summing to 39 min.", "r²SCAN relaxation, 6 runs (spin-polarised): from 33 s (38 atoms, 90 k-points, 2 steps) to 1.7 min (38 atoms, 100 k-points, 10 steps) on 16 vCPUs (AMD EPYC), summing to 6.5 min.", "r²SCAN single point, 18 runs (spin-polarised, light settings): from 67 s (38 atoms, 45 k-points) to 8.4 min (38 atoms, 75 k-points) on 16 vCPUs (AMD EPYC), summing to 1.7 h.", "r²SCAN single point with band energies, 2 runs (38 atoms, 245 k-points, spin-polarised): 75 s (bands at 27 k-points) and 2.4 min (bands at 160 k-points) on 16 vCPUs (AMD EPYC).", "Together these used 40 vCPU-hours."]}}